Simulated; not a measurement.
{"formula": "C10H10Br2O2", "space_group": "Cc", "property": "band gap", "method": {"name": "HSE06, without phonons or spin–orbit coupling, but for the values that name the coupling", "program": "dft", "known_error": ""}, "notes": ["Coordinates of k are in the reciprocal axes of the conventional cell."], "structure": {"cell": {"a": 5.243, "b": 17.959, "c": 11.237, "beta": 102.6}, "sites": [["C", "4a", 0, 0.0201, 0], ["C", "4a", 0.0523, 0.2687, 0.4535], ["C", "4a", 0.0431, 0.0981, 0.3897], ["C", "4a", 0.0551, 0.0999, 0.0293], ["C", "4a", 0.0971, 0.0185, 0.4173], ["C", "4a", 0.172, 0.272, 0.7887], ["C", "4a", 0.2791, 0.3993, 0.042], ["C", "4a", 0.3086, 0.2808, 0.9232], ["C", "4a", 0.3236, 0.4802, 0.0663], ["C", "4a", 0.3683, 0.3611, 0.9562], ["H", "4a", 0.0235, 0.1327, 0.9454], ["H", "4a", -0.0019, 0.3069, 0.7643], ["H", "4a", 0.1509, 0.2638, 0.549], ["H", "4a", 0.1126, 0.2139, 0.7716], ["H", "4a", 0.1898, 0.2542, 0.3972], ["H", "4a", 0.1739, 0.262, 0.9787], ["H", "4a", 0.2599, 0.1066, 0.0762], ["H", "4a", 0.3064, 0.2865, 0.7309], ["H", "4a", 0.4326, 0.3796, 0.5886], ["H", "4a", 0.4941, 0.1732, 0.9359], ["O", "4a", 0.1433, 0.1305, 0.3163], ["O", "4a", 0.2162, 0.4865, 0.6361], ["Br", "4a", 0.0743, 0.3539, 0.1415], ["Br", "4a", 0.3183, 0.0262, 0.8264]], "relaxed_in": "r²SCAN+rVV10", "starting_structure": "a measured one from the Crystallography Open Database"}, "values": {"band_gap_eV": 2.68, "gap_type": "direct", "valence_top_at": "zone-boundary point k = (0.5, 0.5, 0)", "conduction_bottom_at": "zone-boundary point k = (0.5, 0.5, 0)", "least_direct_gap_eV": 2.68, "band_gap_with_spin_orbit_eV": 2.67}, "ground_state": {"method": "r²SCAN+rVV10", "program": "dft", "energy_above_hull_meV_per_atom": 245, "band_gap_eV": 1.82, "magnetic_order": "none"}, "notes_on_the_results": {"notes": ["The gap with spin–orbit coupling is HSE06's, less the 0.01 eV that the coupling takes from the gap in r²SCAN on this structure.", "The remaining notes are on the crystal's structure and ground state.", "Its volume ends 9% smaller than in the measured structure from which it began. The calculation leaves out thermal and zero-point expansion."]}, "run_times": {"this_property": ["HSE06 single point with band energies (48 atoms, 20 k-points, bands at 4 k-points): 46 s on 16 vCPUs (AMD EPYC).", "r²SCAN single point, 2 runs (48 atoms): 23 s (108 k-points) and 24 s (20 k-points) on 16 vCPUs.", "r²SCAN single point with band energies, 2 runs (48 atoms, 20 k-points): 25 s (bands at 67 k-points) and 29 s (bands at 38 k-points) on 16 vCPUs.", "r²SCAN+SOC single point with band energies (48 atoms, 20 k-points, with a search for the band edges over many further k-points): 98 s on 16 vCPUs (AMD EPYC).", "Together these used 65 vCPU-minutes.", "Of these, the runs added for a study of the band edges with spin–orbit coupling (methods run: r²SCAN, r²SCAN+SOC) used 53 vCPU-minutes.", "A calculation may also rest on runs that weren't added for it."]}}